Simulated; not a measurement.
{"formula": "CuAl2", "space_group": "I4/mcm", "property": "barrier to an atom's migration", "of": {"atom": "Al", "mechanism": "interstitial", "path": "the easiest"}, "method": {"name": "r²SCAN in a supercell, on paths from nudged elastic bands in the learned potential PET-OMat", "program": "The DFT code, with UPET 0.3.1 and ASE 3.30 for the paths"}, "notes": ["The barrier is the least energy, above the lowest form of one isolated interstitial, at which the hops that were found join into an endless path. The energy to make the interstitial, its binding to other defects, and zero-point motion are left out.", "Each energy has its own size correction, for the strain between the defect and its periodic copies, which the potential finds in a cell of 288 atoms.", "Within one search, any second potential only recalculates the energies, with no atom moved, and its figures aren't given here.", "The search follows a limited number of forms and hops, and can miss a lower path.", "Fixed settings of the search for hops, unless a run says otherwise: BFGS relaxes the defect's forms to 0.015 eV/Å or for 150 steps, whichever comes first. A band starts with 5 to 9 images between its ends, and has springs of 1 eV/Å² and the improved tangent. FIRE moves it to 0.3 eV/Å or for 25 steps, and then, with its top image climbing and looser limits for the others, to 0.04 eV/Å or for 80 steps. A band that passes a resting place is split there. A top image that hasn't settled is then moved on its own, by BFGS. A hop is given up if its ends relax to other places, if over 0.12 eV/Å is left on its top image, or if an atom jumps over 2.2 Å between images. In a larger cell BFGS relaxes each form and saddle to 0.01 eV/Å or for 110 steps, with a saddle kept from moving along its band. Any band still running 120 minutes into the search is stopped, and so is any relaxation at 180 minutes.", "Fixed settings of DFT's correction of a hop: it takes up to 10 quasi-Newton steps, which start from the potential's force constants and move no atom over 0.2 Å. They end once the next is predicted to change the energy by under 0.02 eV, or 0.06 after the last that is allowed, and that change is added. A saddle whose first forces reach 0.15 eV/Å (rms) is also tested by a step off it.", "The remaining notes are on the crystal's structure and ground state.", "A real form can lie above another if it is made at high pressure or temperature. DFT can also misrank two forms, as r²SCAN puts rutile above anatase, and hcp Co above bcc."], "structure": {"cell": {"a": 5.997, "c": 4.805}, "sites": [["Cu", "4a", 0, 0, 0.25], ["Al", "8h", 0.1593, 0.6593, 0]], "relaxed_in": "r²SCAN", "starting_structure": "a measured one from the Crystallography Open Database"}, "values": {"barrier_eV": 0.19, "path_crosses_the_crystal": "in the ab plane", "hops_calculated_in_DFT": [{"between": "form A and form A", "atoms_move_by_Å": [1.66, 1.1, 0.84, 0.84, 0.84], "saddle_above_the_lowest_form_eV": 0.19}], "neighbours_of_the_atom_that_moves_farthest": {"at_the_limiting_saddle": "5 Al at 2.44 to 2.70 Å and 2 Cu at 2.65 Å", "nearest_other_atom_there": "Al at 3.01 Å"}, "size_correction_in_the_barrier_eV": -0.02, "by_the_learned_potential_alone": {"barrier_eV": 0.15, "energies_along_the_limiting_hop_without_size_correction_eV": [0.0, 0.09, 0.16, 0.14, 0.07, 0.02, 0.0], "limiting_hop_bows_by_Å": 0.1}}, "ground_state": {"method": "r²SCAN", "program": "dft", "energy_above_hull_meV_per_atom": 52, "magnetic_order": "none"}, "notes_on_the_results": {"notes": ["The supercell has 48 atoms and repeats every 9.6 Å, with the crystal's lattice held. The interstitial is neutral, since the crystal is a metal. PET-MAD was tried first, but didn't reach the saddle of a hop that might decide the barrier.", "The potential's own values, the hops' lengths and the size corrections come from structures that the learned potential PET-OMat relaxed and DFT didn't. The potential was trained on PBE.", "As the potential relaxes it, without DFT, the interstitial can rest in several forms. Form A is spread out, with 3 Al atoms off their sites in place of 2, whose sites span 2.70 Å. Form B, which is 0.40 eV higher, is at (0.00, 0.50, 0.25), with 4 Al at 2.44 Å and 4 Cu at 2.90 Å.", "On the potential's interstitial and saddle, r²SCAN found forces of 0.09 eV/Å (rms). Relaxing them in r²SCAN moved atoms by up to 0.08 Å. That took 1 step for the interstitial and 1 step for the saddle.", "No barrier is given for all three directions, since one candidate hop was only screened, and not followed to its saddle, and the learned potential errs too much for this defect to be sure that this hop isn't the lowest.", "The remaining notes are on the crystal's structure and ground state.", "The crystal lies 52 meV per atom above another structure of this formula, one from the Materials Project in space group Fm-3m."]}, "run_times": {"this_property": ["The learned potential PET-MAD, relaxations and nudged elastic bands for an interstitial's hops (49 atoms, at least 7 paths, minima and saddles relaxed again with 289 atoms): 5.0 min on 16 vCPUs (AMD EPYC).", "The learned potential PET-OMat, relaxations and nudged elastic bands for an interstitial's hops (49 atoms, at least 8 paths, minima and saddles relaxed again with 289 atoms): 5.2 min on 16 vCPUs (Intel Xeon).", "The learned potential PET-OMat, finite-difference Hessian to precondition DFT's steps, 2 runs (49 atoms): 22 to 24 s each on 4 vCPUs (AMD EPYC).", "r²SCAN single point, 4 runs (49 atoms, 96 k-points): 57 s to 1.8 min each on 16 vCPUs, summing to 5.2 min.", "Together these used 4.2 vCPU-hours."]}}